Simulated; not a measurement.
{"formula": "Cs2Cd3Te4", "space_group": "Ibam", "property": "relaxed structure and ground state", "method": {"name": "rVV10", "program": "VASP 6.6.1", "in_general": "The crystal is relaxed with density functional theory in VASP, a plane-wave PAW code, using rVV10, a nonlocal van der Waals functional, with spin. DFT starts from a learned potential's guess (PET-MAD or PET-OMat) where that lies near the starting structure, and from the starting structure too where the guess goes far. A few collinear magnetic orders are tried wherever a moment survives, and the relaxation keeps the starting symmetry unless such an order lowers it. All this is at 0 K, for perfectly ordered crystals, without zero-point energy, spin–orbit coupling or a Hubbard U. VASP gives the energies, forces and stresses, and our own optimiser moves the atoms and the cell, with the stress corrected for the finite cutoff.", "caveats": ["Spin–orbit coupling, which is left out, may narrow this gap. In our tests on 257 tellurides, pooled over methods from PBE and r²SCAN to hybrids and G₀W₀, it took 0.2 eV off the gap in the median, and up to 0.6."]}, "structure": {"cell": {"a": 6.817, "b": 13.313, "c": 15.517}, "sites": [["Cs", "8j", 0.2297, 0.3782, 0], ["Cd", "4a", 0, 0, 0.25], ["Cd", "8g", 0, 0.2742, 0.25], ["Te", "16k", 0.2262, 0.87, 0.3622]], "relaxed_in": "rVV10", "starting_structure": "a measured one from the Crystallography Open Database", "before_relaxation": {"space_group": "Ibam", "cell": {"a": 6.667, "b": 13.01, "c": 15.39}, "sites": [["Cs", "8j", 0.2312, 0.378, 0], ["Cd", "4a", 0, 0, 0.25], ["Cd", "8g", 0, 0.2719, 0.25], ["Te", "16k", 0.2264, 0.8697, 0.3593]]}}, "values": {"volume_Å3_per_atom": 39.12, "density_g_per_cm3": 5.25, "formation_energy_eV_per_atom": -0.714, "band_gap_eV": 1.3, "least_direct_gap_eV": 1.3, "magnetic_order": "none"}, "measured": ["Measured at an unlisted temperature: a = 6.667 Å, b = 13.010 Å and c = 15.390 Å (Narducci and Ibers, Journal of Alloys and Compounds 306, 170, 2000; COD 1521662). The relaxed volume is 5.5% larger. In the measured cell, the relaxed fractional coordinates put every atom within 0.05 Å of its measured place."], "notes_on_the_results": {"notes": ["Relaxed Cs₂Cd₃Te₄: space group Ibam, 18 atoms in the primitive cell, 39.12 Å³ per atom, 5.25 g/cm³", "Neighbours: Cs has 8 Te at 3.94 to 4.05 Å [CsTe₈ cube]. Cd1 has 4 Te at 2.90 Å [CdTe₄ tetrahedron, angles 106 to 116°]. Cd2 has 4 Te (2 at 2.85 and 2 at 3.02 Å) and 2 Cd at 3.47 Å [CdTe₄ tetrahedron, angles 101 to 127°]. Te has 3 Cd (1 at 2.85, 1 at 2.90 and 1 at 3.02 Å) and 4 Cs at 3.94 to 4.05 Å.", "Formation energy: −0.714 eV per atom, from bcc Cs (space group Im-3m), hcp Cd (space group P6_3/mmc) and trigonal Te (space group P3_121).", "Magnetism: no moments survive from a start with parallel spins.", "Band gap (rVV10): 1.30 eV, direct, at Γ. Spin–orbit coupling, which is left out, may narrow this gap. In our tests on 257 tellurides, pooled over methods from PBE and r²SCAN to hybrids and G₀W₀, it took 0.2 eV off the gap in the median, and up to 0.6."]}, "run_times": {"this_calculation": ["VASP, rVV10 single point (18 atoms, 16 k-points, spin-polarised, light settings): 92 s on 32 vCPUs (Intel Xeon).", "The learned potential PET-OMat, finite-difference Hessian to precondition DFT's relaxation, 2 runs (18 atoms): 8 s each on 4 vCPUs (Intel Xeon).", "VASP, rVV10 relaxation, 2 runs (18 atoms): 5.7 min (16 k-points, 5 steps) and 6.0 min (45 k-points, 3 steps) on 32 vCPUs (Intel Xeon).", "VASP, rVV10 single point with band energies (18 atoms, 24 k-points, bands at 33 k-points): 3.2 min on 32 vCPUs (Intel Xeon).", "Together these used 8.8 vCPU-hours."]}}